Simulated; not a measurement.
{"formula": "Ca3Zn8", "space_group": "Immm", "property": "optical response and colour of a metal", "method": {"name": "r²SCAN", "program": "dft", "known_error": "In our tests on 21 metals, its reflectance near 633 nm missed the measured one by 4 percentage points in the median, but by 19 to 28 in copper, TiN and AuAl₂, and in an earlier test by 38 in VN."}, "notes": ["The spectrum is that of independent particles, without local fields or spin–orbit coupling. The free electrons' damping isn't calculated, but taken as 0.1 eV. The transitions between bands are smeared by 0.1 eV, and their lifetimes, which would smooth peaks and dips, are left out.", "A reflectance is a flat surface's at normal incidence, and the colour is that of its mirror reflection in daylight. They and ε are means over polarisations. The film is free-standing and has that mean ε, and the sunlight is AM1.5G. The sphere is far smaller than the wavelength, and a value for a range is a mean over photon energy.", "The lowest plasmon is taken as the first energy at which ε₁ rises through zero with an ε₂ under 2, or under 5 if that zero is sharp. The strongest peak of energy loss can lie far higher. Over 8 eV ε₁ often grazes zero, so the plasmon can be many eV wide, and another zero could have counted. Its energy hasn't been tested against measurement."], "values": {"unscreened_plasma_energy_of_free_electrons_eV": 5.99, "least_unscreened_plasma_energy_over_polarisations_eV": 5.09, "polarisation_of_plasmon_and_onset": "along a", "lowest_plasmon_eV": 11.36, "interband_onset_eV": null, "reflectance_percent": {"450 nm": 67, "550 nm": 77, "633 nm": 80, "650 nm": 80}, "permittivity_at_633_nm": {"ε1": -16, "ε2": 9.3}, "interband_ε2": {"0.5 eV": 88, "0.75 eV": 54, "1 eV": 28, "1.25 eV": 17, "1.5 eV": 13, "2 eV": 8.2, "3 eV": 4.2, "5 eV": 4.5}, "plasmonic_quality_−ε1/ε2_at_633_nm": 1.7, "colour_CIELAB": {"L*": 90, "a*": 0, "b*": 8, "C*": 8}, "sunlight_absorbed_by_an_opaque_piece_percent": 21, "daylight_through_a_10_nm_film_percent": 41, "width_of_hyperbolic_range_eV": 0.0, "absorption_of_a_small_sphere_in_water_um2_per_um3": {"400 to 700 nm": 31, "700 to 1350 nm": 2.9}, "mean_interband_ε2_from_800_to_2500_nm": 35}, "structure": {"cell": {"a": 3.945, "b": 4.295, "c": 26.316}, "sites": [["Ca", "2a", 0, 0, 0], ["Ca", "4j", 0.5, 0, 0.3515], ["Zn", "4i", 0, 0, 0.2528], ["Zn", "4i", 0, 0, 0.4515], ["Zn", "4j", 0.5, 0, 0.0974], ["Zn", "4j", 0.5, 0, 0.1927]], "relaxed_in": "r²SCAN", "starting_structure": "a calculated one from the Alexandria database"}, "ground_state": {"method": "r²SCAN", "program": "dft", "energy_above_hull_meV_per_atom": 30, "magnetic_order": "none"}, "notes_on_the_results": {"notes": ["The free electrons' plasma energy is 5.99 eV (6.5 along a, 6.3 along b and 5.1 along c). The plasmon is given for light polarised along a, where the crystal conducts best. With the transitions between bands, the lowest plasmon lies at 11.36 eV, where that polarisation's ε₁ rises through zero and ε₂, with the free electrons' part, is 0.61.", "Up to 8 eV, the mean ε₂ of the transitions between bands has a local peak of 5.9 at 3.7 eV. For light polarised along a, the ε₂ of the transitions between bands is already over 1 at 0.3 eV, the lowest energy that is looked at, so no onset is given. A clear window, in which it stays under 1 just above the plasmon, is looked for only where the plasmon lies under 5 eV.", "At 633 nm, by axis, ε is −12 + 7.6i along a, −18 + 15i along b and −19 + 5.8i along c. Depending on the polarisation, it reflects 75% along a, 77% along b and 88% along c, a contrast of 13 points.", "Between 0.5 and 5 eV, a small sphere of it in water absorbs with its most prominent peak at 3.19 eV, where its cross-section for each volume is 76 μm² per μm³ and ε is −4.0 + 3.9i for the polarisation that absorbs most. By 5 eV that cross-section has risen further, to 110. The sphere's plasmon needs ε₁ near −3.5 and a small ε₂.", "From 3.33 eV to 3.48 eV, ε₁ is negative for one polarisation and positive for another. But to count as hyperbolic it has to be larger in size than ε₂ in both, and no such range is 0.05 eV wide. Within that stretch it comes nearest at 3.40 eV, where ε is −2.5 + 4.5i along a, −2.3 + 4.9i along b and 0.21 + 5.8i along c."]}, "run_times": {"this_property": ["r²SCAN single point with independent-particle optics (11 atoms, 288 k-points, 79 empty bands, k·p interpolation between the k-points): 28 min on 4 vCPUs (AMD EPYC)."]}}